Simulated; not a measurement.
{"formula": "Cs3Hg2CdCl9", "space_group": "P-3m1", "property": "refractive index and optical absorption", "method": {"name": "r²SCAN+rVV10 by independent particles, moved to HSE06's gap, without excitons, local fields, phonons or spin–orbit coupling", "program": "dft", "known_error": "In our tests on 54 crystals with direct gaps over 1.2 eV, it missed the refractive index measured below the gap by 3% on average, while Abbe numbers were about a quarter too high, and absorption near the edge was often only half the measured."}, "notes": ["If p, d or f levels of Hg form a band edge, spin–orbit coupling mixes them, which can brighten a weak or forbidden transition, though not one that parity forbids.", "The onsets share the error of HSE06's gap. In our tests on 31 oxides and halides of Zn, Cd, Ga, In, Ge, Sn or Sb, HSE06's gap was nearly always narrower than the measured one, by 0.55 eV on average.", "Coordinates of k are in the reciprocal axes of the conventional cell."], "caution": "Some of these results are doubtful; see the notes after them.", "structure": {"cell": {"a": 7.439, "c": 9.113}, "sites": [["Cs", "1a", 0, 0, 0], ["Cs", "2d", "1/3", "2/3", 0.3328], ["Hg", "2d", "1/3", "2/3", 0.8315], ["Cd", "1b", 0, 0, 0.5], ["Cl", "3e", 0.5, 0, 0], ["Cl", "6i", 0.1652, 0.8348, 0.6645]], "relaxed_in": "r²SCAN+rVV10", "starting_structure": "a calculated one from the Alexandria database"}, "values": {"refractive_index_at_long_wavelengths": 1.92, "electronic_permittivity": 3.7, "refractive_index_at_589_nm": 2.02, "birefringence_at_long_wavelengths": 0.006, "birefringence_at_589_nm": 0.003, "abbe_number": null, "onset_of_direct_absorption_at_1_per_μm_eV": 2.45, "onset_above_band_gap_eV": 1.18, "onset_of_direct_absorption_at_10_per_μm_eV": 4.23, "direct_absorption_at_589_nm_per_μm": 0.36, "efficiency_of_an_ideal_solar_cell_0.5_μm_thick_by_direct_absorption_percent": 9.5}, "ground_state": {"method": "r²SCAN+rVV10", "program": "dft", "energy_above_hull_meV_per_atom": 7, "magnetic_order": "none"}, "notes_on_the_results": {"notes": ["Every transition is moved up by 0.70 eV, which makes the least direct gap 1.74 eV, as in HSE06. The band gap in HSE06 is 1.27 eV, and without phonons nothing is absorbed between the two.", "The transition across r²SCAN+rVV10's least direct gap, at a point near k = (0.04, 0, 0.07), is weak: its Kane energy 2|p|²/m is 0.06 eV, as a mean over polarisations (0.09 across c and 0.00 along c). The first transition at that point whose mean Kane energy is 1 eV or more lies 0.79 eV higher.", "Direct absorption that is under 1 per μm, but can still matter in a thick piece, begins at the least direct gap of 1.74 eV.", "The polarisations' onsets lie close together: their spread, from where one reaches 1 per μm to where all do, is 0.02 eV.", "Up to 9 eV, the mean ε₂, smoothed by 0.1 eV, has peaks of 3.3 at 5.1 eV and 2.8 at 6.2 eV.", "Light of 589 nm lies above the direct gap, so the index there is the real part of a complex one, which we haven't tested and which can change fast with the wavelength. The mean index rises by 0.1214 from 656 to 486 nm, for an Abbe number of 8.4, which doesn't count, since the crystal absorbs at or near those wavelengths.", "Sunlight (AM1.5G) offers 36.8 mA/cm² above the band gap of 1.27 eV, of which a film 500 nm thick on a mirror, with no reflection at its front, absorbs 11.0 by direct transitions. With only the radiative loss of a perfect absorber with that gap, a film's efficiency would be 9.5%. With so indirect a gap a real film also absorbs with a phonon's help, as silicon does, and could be far more efficient.", "Spin–orbit coupling, which is left out, narrows the least direct gap by 0.05 eV, and may move the onsets by as much.", "The remaining notes are on the crystal's structure and ground state.", "At its size, the gap in r²SCAN+rVV10 is typically 20 to 40% too narrow, by our tests, and can be under half the real one."]}, "run_times": {"this_property": ["HSE06 single point with band energies (15 atoms, 36 k-points, bands at 3 k-points): 47 s on 16 vCPUs (Intel Xeon).", "r²SCAN+rVV10 single point with independent-particle optics (15 atoms, 100 k-points, 152 bands, k·p interpolation between the k-points): 1.9 min on 4 vCPUs (Intel Xeon).", "r²SCAN+rVV10 single point with independent-particle optics (15 atoms, 100 k-points, 1 k-point for the optics, 24 empty bands): 45 s on 4 vCPUs (Intel Xeon).", "Together these used 23 vCPU-minutes."]}}